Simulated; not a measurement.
{"formula": "La2Rh4Ge3P", "space_group": "P-4m2", "property": "electric field gradients and quadrupole couplings", "method": {"name": "r²SCAN", "program": "dft", "known_error": "In our tests on 74 crystals, 83 quadrupole couplings of various elements lay typically 10% from the measured ones, and within 25% four times in five, though small ones can be far off."}, "notes": ["The gradients are for atoms at rest. Vzz is the tensor's principal value of largest size. A coupling is the size of eQVzz/h, for the isotope's tabulated quadrupole moment Q (Stone, IAEA, INDC(NDS)-0833, 2021). A site's number counts its element's sites in the structure's order."], "values": {"sites": {"La": {"Vzz_1e21_V_per_m2": -1.62, "asymmetry": 0.7, "Vzz_axis": "at right angles to c", "isotope": "139La", "quadrupole_coupling_size_MHz": 8.07, "highest_NQR_line_MHz": 1.64}, "Rh1": {"Vzz_1e21_V_per_m2": -0.48, "asymmetry": 0.0}, "Rh2": {"Vzz_1e21_V_per_m2": 0.27, "asymmetry": 0.0}, "Rh3": {"Vzz_1e21_V_per_m2": 4.38, "asymmetry": 0.6}, "Ge1": {"Vzz_1e21_V_per_m2": -10.2, "asymmetry": 0.0, "isotope": "73Ge", "quadrupole_coupling_size_MHz": 48.4, "highest_NQR_line_MHz": 8.07}, "Ge2": {"Vzz_1e21_V_per_m2": -3.36, "asymmetry": 0.1, "isotope": "73Ge", "quadrupole_coupling_size_MHz": 15.9, "highest_NQR_line_MHz": 2.65}, "P": {"Vzz_1e21_V_per_m2": -3.52, "asymmetry": 0.0}}}, "structure": {"cell": {"a": 4.303, "c": 9.873}, "sites": [["La", "2g", 0, 0.5, 0.2619], ["Rh", "1a", 0, 0, 0], ["Rh", "1b", 0.5, 0.5, 0], ["Rh", "2g", 0, 0.5, 0.6137], ["Ge", "1c", 0.5, 0.5, 0.5], ["Ge", "2g", 0, 0.5, 0.8701], ["P", "1d", 0, 0, 0.5]], "relaxed_in": "r²SCAN", "starting_structure": "a calculated one from the Alexandria database"}, "ground_state": {"method": "r²SCAN", "program": "dft", "energy_above_hull_meV_per_atom": 25, "magnetic_order": "none"}, "notes_on_the_results": {"notes": ["At Rh1, Rh2, Rh3, Ge1, Ge2 and P, a coarser mesh of k-points may change the gradient by up to a quarter, or by 0.04 × 10²¹ V/m² where it is small."]}, "run_times": {"this_property": ["r²SCAN single point with electric field gradients (10 atoms, 2,250 k-points): 31 s on 16 vCPUs (AMD EPYC).", "r²SCAN single point with electric field gradients (10 atoms, 1,024 k-points): 93 s on 4 vCPUs (AMD EPYC).", "Together these used 14 vCPU-minutes."]}}